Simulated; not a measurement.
{"formula": "Hf6Pd7Ga16", "space_group": "Fm-3m", "property": "Bader charges", "method": {"name": "r²SCAN, with Bader's analysis of the density", "program": "our DFT code", "known_error": "In our tests on over 100 crystals, our DFT code's and VASP's mean charges of an element differed by 0.01 e in the median, and by about 0.3 e at most, in perchlorates, where our DFT code's match a calculation with all the electrons."}, "notes": ["Sites are numbered by element in the order of the structure's list, and are given only where an element's atoms differ by 0.05 e or more.", "A Bader charge is not an oxidation state: in a salt it's usually smaller, and in an alloy it also counts how the atoms share the space.", "Our own script averages the atoms' charges, and gives any maximum of the density on a bond between two like atoms of a non-metal or metalloid to those atoms.", "Electrons between the atoms, as in an electride, count as an atom's unless the density has a maximum there.", "The values leave out spin–orbit coupling."], "values": {"mean_charges_e": {"Hf": 1.31, "Pd": -1.04, "Ga": -0.03}, "charges_of_unlike_sites_e": {"Pd1": -0.87, "Pd2": -1.07, "Ga1": 0.17, "Ga2": -0.24}, "mean_basin_volumes_Å3": {"Hf": 16.1, "Pd": 18.7, "Ga": 15.2}}, "structure": {"cell": {"a": 12.35}, "sites": [["Hf", "24e", 0.3145, 0, 0], ["Pd", "4a", 0, 0, 0], ["Pd", "24d", 0, 0.25, 0.25], ["Ga", "32f", 0.1217, 0.1217, 0.1217], ["Ga", "32f", 0.3394, 0.3394, 0.3394]], "relaxed_in": "r²SCAN", "starting_structure": "a calculated one from the Materials Project"}, "ground_state": {"method": "r²SCAN", "program": "our DFT code", "energy_above_hull_meV_per_atom": 52, "magnetic_order": "none"}, "run_times": {"this_property": ["Our DFT code, r²SCAN single point with Bader charges (29 atoms, 6×6×6 k-mesh): 30 s on 16 vCPUs (AMD EPYC)."]}}